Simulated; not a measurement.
{"formula": "InS", "space_group": "P-6m2", "property": "dielectric response", "method": {"name": "r²SCAN perturbation theory for the field, and r²SCAN+rVV10 finite displacements for the vibrations, at 0 K", "program": "dft", "known_error": "In our tests against measurements, in r²SCAN, electronic permittivities of main-group and closed-shell compounds were typically 4% too high (65 crystals), and static ones under 20 were 4% off (85, mostly measured at room temperature)."}, "notes": ["In our tests on crystals that have gaps under 1.5 eV and no Pb or Bi, the electronic permittivity was up to 40% off.", "The indices and the reflectance, at normal incidence, hold well below the gap and above the vibrations, and the polarisability is by Clausius and Mossotti's relation. A single permittivity is a mean over directions, and the single index and the reflectance follow from the mean electronic permittivity. The principal indices are listed lowest first, and the birefringence is their spread.", "Tensors have x along a and y in the plane of a and b, and a Born tensor is that of the atom at its site's listed position, with a row for each direction of the field. An element's sites are numbered in the structure's order.", "The listed frequencies are harmonic, at Γ and transverse, with each degenerate set given once. Stability away from Γ wasn't calculated.", "The static permittivity is for a cell that keeps its shape, so it leaves out any part from a piezoelectric strain.", "The remaining notes are on the crystal's structure and ground state.", "The gap in r²SCAN+rVV10 is typically 20 to 30% too narrow, by our tests."], "caution": "Some of these results are doubtful; see the notes after them.", "values": {"static_permittivity": 8.78, "electronic_permittivity": 6.25, "ionic_permittivity": 2.53, "refractive_index": 2.5, "principal_refractive_indices": [2.415, 2.541, 2.541], "birefringence": 0.126, "reflectance_below_the_gap": 0.184, "electronic_polarisability_Å3_per_formula_unit": 8.0, "static_permittivity_tensor": [[9.84, 0, 0], [0, 9.84, 0], [0, 0, 6.66]], "electronic_permittivity_tensor": [[6.46, 0, 0], [0, 6.46, 0], [0, 0, 5.83]], "born_charges_e": [{"site": "In1", "mean": 2.04, "tensor": [[2.42, 0, 0], [0, 2.42, 0], [0, 0, 1.27]]}, {"site": "In2", "mean": 2.04, "tensor": [[2.45, 0, 0], [0, 2.45, 0], [0, 0, 1.22]]}, {"site": "S1", "mean": -2.02, "tensor": [[-2.42, 0, 0], [0, -2.42, 0], [0, 0, -1.23]]}, {"site": "S2", "mean": -2.05, "tensor": [[-2.45, 0, 0], [0, -2.45, 0], [0, 0, -1.26]]}], "infrared_active_frequencies_cm-1": [22, 37, 256, 260, 265, 289], "permittivity_that_each_adds": [0.02, 0.0, 2.14, 0.09, 0.27, 0.0], "other_optical_frequencies_cm-1": [44, 48, 137, 144, 254, 258, 291, 296], "highest_polar_longitudinal_frequency_cm-1": 316}, "measured": ["Measured on InS (Pnnm): highest zone-centre phonon 317.6 cm⁻¹ (single crystal, 300 K, Raman scattering)."], "structure": {"cell": {"a": 3.869, "c": 16.24}, "sites": [["In", "2g", 0, 0, 0.0859], ["In", "2h", "1/3", "2/3", 0.4141], ["S", "2g", 0, 0, 0.3421], ["S", "2i", "2/3", "1/3", 0.1579]], "relaxed_in": "r²SCAN+rVV10", "starting_structure": "a guess, made by putting other elements into another crystal's structure, and relaxing or resizing it with learned potentials"}, "ground_state": {"method": "r²SCAN+rVV10", "program": "dft", "energy_above_hull_meV_per_atom": 14, "magnetic_order": "none"}, "notes_on_the_results": {"notes": ["The least direct gap is only 1.21 eV in r²SCAN+rVV10, whose gaps are usually too narrow, so the electronic permittivity and the figures that grow with it may be too large. In our tests r²SCAN's ε∞ was 7% above measurement in GaAs, but 29% in Cu₂O, whose band edge has d states.", "Of the 2.53 that the ions add to the mean permittivity, 2.14 comes from the vibration at 256 cm⁻¹ (kinetic energy 78% S and 22% In) and 0.27 from that at 265 cm⁻¹ (78% S and 22% In). The polar vibrations' mean frequency, weighted by what each adds and taken over inverse squares, is 257 cm⁻¹. That leaves out those under 256 cm⁻¹, which together add only 0.02.", "The lowest optical vibration's kinetic energy is 79% In and 21% S, and the highest one's 70% S and 30% In.", "The remaining notes are on the crystal's structure and ground state.", "The crystal lies 14 meV per atom above another structure of this formula, a measured one (COD 1540925) in space group Pnnm."]}, "run_times": {"this_property": ["r²SCAN+rVV10 finite-difference Γ-point phonons with their ground state (8 atoms, 128 k-points): 14 s on 16 vCPUs (AMD EPYC).", "r²SCAN DFPT permittivity and Born charges with their ground state (8 atoms, 128 k-points, 784-point k-mesh for the density and further k-points of its own for the field's response): 63 s on 16 vCPUs (Intel Xeon).", "Together these used 21 vCPU-minutes."]}}